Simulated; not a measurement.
{"what": "Modifying a surface, as before an etch: OH replaced by F, on α-quartz SiO₂(10-10) with 7.6 vicinal silanols per nm²", "coverage": "3 exchanges in the cell, which is 2.3 per nm², or 3/5 for each (1×1) cell of the unreconstructed face", "series": "The coverage changes, through 1, 3, 7 and 10 in the cell.", "method": "Plane-wave PAW DFT in our DFT code, with a smooth cutoff centred on 570 eV, a Γ-centred 2×2 mesh, a dipole correction, and Gaussian smearing of 0.02 eV, extrapolated to zero. Slabs and gases were relaxed in r²SCAN+rVV10. RPBE, rev-vdW-DF2 and HSE06 are single points on the r²SCAN+rVV10 structures and lattice, and of those only rev-vdW-DF2 has dispersion. The cell keeps the untreated lattice, so a modified layer can be strained. Energies have no zero-point, thermal or spin–orbit terms, and none is a barrier. Each slab's energy had a search for lower electronic states, spin-polarised ones included (a lighter one in HSE06). Each gas is the lowest of a few shapes, in each functional's own lowest spin, which needn't be the measured ground state.", "starting_surface": "H₂₀O₇₀Si₃₀, over 130.8 Å². The slab was cut from the bulk crystal, with six planes of Si. Its lowest layers are held at the bulk's places, and their cut bonds are capped with OH. Its top was annealed with the learned potential PET-MAD-S 1.6, and r²SCAN+rVV10 then chose among several forms.", "search": "Basin hopping with short anneals, on the learned potentials PET-MAD-XS and PET-MAD-S (1.6), which have no spin, tried 4,074 structures, with the added atoms on the surface, in its bonds and beneath it. The lowest structures with other added elements were also tried here, first on a learned potential. The surface's own atoms could move, but none was added or lost beyond the exchange, which fixes only the net composition. A structure didn't count if a molecule had come off (but for a hydride that hydrogen bonds hold), if two like added atoms had bonded, if one lay among the held atoms, or if it stood over 6 Å above the starting top. DFT calculated 16 of them and relaxed 14, with PET-MAD-S choosing the optimiser's steps. The lowest in this cell needn't be the real surface's form, nor one that it can reach.", "known_errors": "This surface's values haven't been checked against measurements. On elemental metals, r²SCAN+rVV10 overbound 14 measured adatoms by a mean 12% of their bonds (0.41 eV), and RPBE erred by 5%. Against nine measured enthalpies of reactions among main-group gases, the bare electronic energies were off by a mean 2% (0.16 eV) in r²SCAN+rVV10, 8% in RPBE, 5% in rev-vdW-DF2 and 2% in HSE06. Against four of tungsten's fluorides, which also lack spin–orbit coupling, r²SCAN+rVV10 overbound by a mean 7% (0.9 eV). Removal energies haven't been checked against measurements, and aren't etch rates. They can jump by several eV between coverages, with how well the hole heals. Of about 1,600 whose remaining atoms another calculation also reached, a fifth were over 10% lower with the rest in its lowest known form. RPBE's removal energies can be far below the others'. In one test each on Si, TiN and HfO₂, relaxing the slabs in RPBE at its own volume raised them by 1, 5 and 19% (up to 0.65 eV), which closed under a fifth of that difference. A second search, twice as hard and from another seed, ended over 0.05 eV a cell above or below the first in 3 of 78 plain overlayers, and in 33 of 76 rebuilt layers. Those 33 differed by a median 3% of the mean reaction energy (0.04 eV), and four by over 10%. On the same structures and one k-point, VASP differed from our DFT code by a mean 0.7% in both 173 reaction energies (0.01 eV) and 100 removal energies (0.03 eV).", "lowest_structure_in_r²SCAN+rVV10": "The added atoms lie on the surface, and break none of its back bonds.", "reaction_energies_eV (negative is downhill)": [{"reaction": "OH(surface) + HF(g) → F(surface) + H₂O(g)", "mean_from_the_starting_surface": {"r²SCAN+rVV10": -0.21, "RPBE": -0.26, "rev-vdW-DF2": -0.16, "HSE06": -0.21}, "methods_on_its_sign": "they agree", "mean_from_1_to_3_in_the_cell": {"r²SCAN+rVV10": -0.23, "RPBE": -0.27, "rev-vdW-DF2": -0.18, "HSE06": -0.22}}, {"reaction": "OH(surface) + 1/2 F₂(g) → F(surface) + 1/2 O₂(g) + 1/2 H₂(g)", "mean_from_the_starting_surface": {"r²SCAN+rVV10": -0.54, "RPBE": -0.59, "rev-vdW-DF2": -0.45, "HSE06": -0.5}, "methods_on_its_sign": "they agree"}], "the_modified_layer": {"about": "All in r²SCAN+rVV10, as means over each group. For the surface's own atoms, two numbers are the values before and after the modification. Bonds are judged by distance. A back bond joins two of the starting surface's atoms, other than H and terminal groups, and counts as broken once it's 25% longer or another atom has gone into it. ICOHP (more negative for a stronger covalent bond, and not a bond energy) and the bond order ICOBI come from our DFT code's own, still provisional projection, and compare only between bonds of the same elements. Bader's charges are left out where their basins are in doubt. Löwdin's depend on the projection, and show only trends.", "added_atoms": [{"atoms": "3 F, bonded to 1 Si", "height_over_those_Å": 1.26, "Bader_charge_e": -0.86, "Löwdin_charge_e": -0.47, "F–Si": {"length_Å": 1.578, "ICOHP_eV": -9.04, "ICOBI": 0.67}}], "lowest_and_highest_added_atom_over_the_starting_top_Å": [-0.52, -0.05], "mean_distance_to_the_nearest_like_added_atom_Å": {"F": 3.02}, "the_surface's_atoms": [{"atoms": "3 Si, bonded to 1 F of the added atoms", "rise_Å": -0.09, "Bader_charge_e": [3.35, 3.37], "change_of_Löwdin_charge_e": 0.08, "back_bonds_an_atom": {"before": 3.0, "kept": 3.0}, "kept_back_bonds": {"to": "O", "length_Å": [1.617, 1.608], "ICOHP_eV": [-9.02, -9.18], "ICOBI": [0.751, 0.771]}}], "broken_back_bonds_in_the_cell": 0}, "levels_eV": {"about": "The edges are the highest filled and lowest empty levels on the mesh, from the vacuum over the top face. The whole slab's are often states of its untreated back, so the upper half's take only levels with a third or more of their weight above about the starting slab's middle, and can jump by 1 eV or more as a level crosses that share. They are a thin slab's, which may be surface states, and aren't the bulk's ionisation energy or electron affinity.", "edges": {"r²SCAN+rVV10": {"before": {"whole_slab": [-8.49, -2.05], "upper_half": [-8.49, -2.05]}, "after": {"whole_slab": [-8.35, -1.97], "upper_half": [-8.35, -1.45]}}, "HSE06": {"before": {"whole_slab": [-9.4, -1.85], "upper_half": [-9.4, -1.43]}, "after": {"whole_slab": [-9.27, -1.8], "upper_half": [-9.27, -1.33]}}}, "rise_of_the_vacuum_level_over_the_held_atoms'_potential": {"r²SCAN+rVV10": -0.05, "RPBE": -0.05, "rev-vdW-DF2": -0.06, "HSE06": -0.04}}, "other_structures": {"others_that_r²SCAN+rVV10_relaxed_to_within_0.01_to_0.2_eV_a_cell": 7, "some_with_other_sites_or_bonds (which needn't be the next lowest)": [{"r²SCAN+rVV10_energy_above_this_one_eV_a_cell": 0.52, "added_atoms": "3 F bonded to 1 Si. Broken bonds of the surface's own: 1."}]}, "structure": {"about": "Relaxed in r²SCAN+rVV10, in Cartesian Å, and without its 65 deepest atoms.", "cell": [[11.121, 0.0, 0.0], [0.937, 11.766, 0.0], [0.0, 0.0, 29.0]], "added": ["F 9.85 1.37 10.97", "F 5.56 3.72 10.91", "F 9.08 3.97 10.50"], "others": ["H 2.32 6.34 11.43", "H 4.97 11.03 11.37", "H 9.26 8.71 11.36", "O 8.37 8.52 11.03", "O 4.09 10.87 11.02", "O 1.47 6.14 11.02", "H 7.61 10.11 10.82", "H 4.97 5.46 10.82", "H 0.70 7.77 10.82", "H 2.47 0.72 10.80", "O 11.51 8.68 10.67", "O 7.28 11.02 10.66", "O 4.68 6.37 10.65", "O 2.22 1.65 10.65", "O 6.80 1.69 9.89", "O 11.98 11.13 9.89", "O 9.48 6.43 9.84", "O 5.17 8.78 9.83", "O 2.64 4.07 9.82", "Si 8.42 7.63 9.65", "Si 4.12 9.98 9.65", "Si 1.60 5.28 9.64", "Si 10.00 0.56 9.64", "Si 5.78 2.88 9.58", "Si 1.07 9.58 9.50", "Si 6.99 0.14 9.47", "Si 5.37 7.23 9.46", "Si 2.79 2.51 9.42", "Si 9.69 4.90 9.39", "O 2.66 9.35 9.36", "O 6.97 6.99 9.35", "O 11.27 4.66 9.26", "O 9.51 11.67 9.25", "O 4.37 2.28 9.11", "O 6.40 3.93 8.52", "O 10.55 1.55 8.49", "O 2.10 6.28 8.48", "O 8.90 8.59 8.45", "O 4.60 10.94 8.44", "O 11.48 9.26 8.07", "O 7.17 11.63 8.07", "O 1.99 2.22 8.04", "O 4.67 6.90 8.04", "O 8.94 4.57 8.00", "Si 0.63 1.64 7.40", "Si 10.12 8.70 7.40", "Si 3.30 6.35 7.39", "Si 5.83 11.05 7.39", "Si 7.55 4.00 7.39"]}, "run_times": ["r²SCAN+rVV10 relaxation of the starting surface in our DFT code, with other functionals' single points (120 atoms): 678 s on 16 vCPUs (Intel Xeon).", "r²SCAN+rVV10 relaxations of a gas in our DFT code, with other functionals' single points, 5 runs (2 to 3 atoms): 29 to 1,851 s each on 8 vCPUs (AMD EPYC).", "r²SCAN+rVV10 relaxations with the treatment undone, in our DFT code (120 atoms): 637 s on 16 vCPUs (AMD EPYC 9755).", "HSE06 single points in our DFT code, from r²SCAN+rVV10's states, 2 runs (117 to 120 atoms): 31 to 42 s each on one H100.", "basin hopping on the learned potentials PET-MAD-XS and PET-MAD-S (1.6), 2 runs (117 atoms): 1,216 to 1,591 s each on 16 vCPUs (AMD EPYC, Intel Xeon).", "r²SCAN+rVV10 relaxations of a coverage's candidates in our DFT code, with other functionals' single points (117 atoms): 3,250 s on 16 vCPUs (Intel Xeon).", "relaxations with a learned potential, and not DFT (117 atoms): 2 s on one shared H100.", "a look for atoms to remove, on the learned potential PET-MAD-S (1.6): 1 s on 16 vCPUs (Intel Xeon 6975P-C)."]}